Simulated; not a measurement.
{"formula": "Fe4Al2C", "space_group": "I4_1/amd", "property": "magnetocrystalline anisotropy and orbital moments", "method": {"name": "r²SCAN with spin–orbit coupling, in the projected form, by second variation, summed by tetrahedra", "program": "dft", "known_error": "On 20 ferromagnetic metals in our tests, given their measured structures and orders, it had the measured easy direction for 16 and the anisotropy constant within a factor of two for 10, but another order can reverse its sign. r²SCAN has no unique form for spins that can tilt. On 60 random magnets with small cells, in the DFT code but with smearing, older PAW data and coarser k-meshes, the spin–orbit part in its multicollinear form, which we trust less, differed from the projected form's by a median of 21%, and had the other sign for 6. In the projected form, second variation came within 10% of self-consistent runs for 56 of the 58 of those that had both."}, "notes": ["The anisotropy is for 0 K, and includes the dipolar energy. We haven't tested the orbital moments against measurements.", "The remaining notes are on the crystal's structure and ground state.", "r²SCAN puts the magnetic metals Cr, Fe and Co too low in energy beside many of their compounds, so one that has been made can seem unstable, most of all where that element is among its competing phases.", "r²SCAN can give a metal moments that are too large, or that the real one lacks, and can choose the wrong order."], "caution": "The crystal's structure or ground state is in some doubt; see the notes after the results.", "structure": {"origin_choice": 2, "cell": {"a": 3.831, "c": 21.593}, "sites": [["Fe", "8e", 0, 0.25, 0.1238], ["Fe", "8e", 0, 0.25, 0.7852], ["Al", "8e", 0, 0.25, 0.2947], ["C", "4a", 0, 0.75, 0.125]], "relaxed_in": "r²SCAN", "starting_structure": "a calculated one, made by putting other elements into a structure from the Materials Project or the Crystallography Open Database and relaxing it with the learned potential PET-OMat"}, "values": {"anisotropy_constant_MJ_per_m3": -0.63, "anisotropy_energy_meV_per_magnetic_atom": -0.077, "easy_plane_at_right_angles_to": "c", "direction_is_clear_of_the_k_point_error": true, "field_that_turns_it_out_of_the_plane_T": 5.6, "spin_magnetisation_T": 0.28, "orbital_moments_μB": {"spins along c": {"Fe1": 0.032, "Fe2": 0.051, "C": 0.003}, "spins along b": {"Fe1": 0.052, "Fe2": 0.043, "C": -0.003}}}, "ground_state": {"method": "r²SCAN", "program": "dft", "energy_above_hull_meV_per_atom": 123, "magnetic_order": "ferrimagnetic", "kind_of_order_is_decided_in_this_method": false}, "notes_on_the_results": {"notes": ["In the calculated order, spins are parallel out to 2.45 Å, and opposed in 3/4 of the Fe1–Fe2 pairs at 2.71 Å and in half of the Fe1–Fe1 pairs at 2.71 Å. An element's sites are numbered as they come in the structure. The real crystal's pattern can be another.", "Spin–orbit coupling is added to the collinear state by second variation. In r²SCAN the spin moments within atomic spheres are Fe1 −2.15 to 1.66; Fe2 2.00 to 2.23; Al −0.01 and −0.07; C −0.02 and −0.07 μB.", "The spins lie in the plane at right angles to c. Along c they cost 0.077 meV per magnetic atom more, so K = −0.63 MJ/m³, to within about 0.06 from the k-points and how they are summed. The order has less symmetry than the crystal, and these directions are for one of its domains.", "In meV per magnetic atom, the energy along b less that along c is made of −0.065 from spin–orbit coupling in second variation with smearing, +0.008 from removing the smearing and −0.021 from the dipolar fields between the atoms (without a sample's shape). Half the change in each element's spin–orbit energy is Fe −0.065, Al +0.001, C +0.000. That splits what two elements cause together equally between them, and would add up to the first part if second order were exact.", "Orbital moments are means over a site's atoms, projected on orthogonalised (Löwdin) atomic orbitals, in second variation, and positive where parallel to the atom's spin.", "It counts as an easy plane, so no magnetic hardness is given.", "The dipolar part is summed over the spin density of the run without spin–orbit coupling. It leaves out each atom's field on itself, taking an atom to be all the points that lie nearest to it.", "In its projected form, r²SCAN sees the spin density only along the direction that is being tested, so a tilt of the spins away from that direction has no exchange field.", "The finest k-mesh has 1,920 points. The directions' energies are summed on it by tetrahedra, which have no smearing but converge more slowly with the k-mesh. The density, the spin and orbital moments and the elements' shares have a Gaussian smearing of 0.1 eV. The PAW data and the cutoff, of 561 eV, are the defaults of the DFT code.", "The remaining notes are on the crystal's structure and ground state.", "The magnetic order is undecided, since the lowest states are too close to rank with confidence.", "In its magnetic order, a distortion strains the crystal by up to 0.5% and shifts atoms by up to 0.04 Å, which is averaged out in the structure that is given."]}, "run_times": {"this_property": ["r²SCAN single point (14 atoms, 240 k-points, spin-polarised): 59 s on 4 vCPUs (Intel Xeon).", "NumPy and SciPy, dipolar sum over the spin density: 10 s on 4 vCPUs (Intel Xeon).", "r²SCAN single point with force-theorem magnetic anisotropy, continued from the converged state (14 atoms, 240 k-points, 1,920-point k-mesh for the non-self-consistent bands, spin-polarised): 11 min on 4 vCPUs (Intel Xeon).", "Together these used 47 vCPU-minutes."]}}